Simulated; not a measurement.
{"material": "amorphous Si₅₃Mg₃₀Al₁₇ oxide", "nominal_atomic_percent": {"Al": 6.5, "Mg": 11.47, "O": 61.76, "Si": 20.27}, "how_its_cells_were_made": "The learned potential PET-MAD-S 1.6 cooled 6 melts of about 99 atoms (starting temperature 3700 to 4200 K) at 82 to 93 K/ps, with its pressure corrected to DFT's, to 45% of their starting temperature, and then to 300 K in a few ps. VASP, in r²SCAN+rVV10 without spin, then relaxed each glass's atoms and volume at 0 K. Springs kept the hot anions from pairing. So fast a quench leaves more disorder than a real glass has, and the composition may really crystallise or unmix.", "cell": "Number 3 of 6. One cell's values scatter about the glass's.", "atoms_in_the_cell": {"Al": 8, "Mg": 11, "O": 63, "Si": 20}, "structure": {"method": "A learned potential's quench, last relaxed in r²SCAN+rVV10 by our DFT code.", "cubic_cell_side_angstrom": 10.582, "positions_angstrom": {"Al": [[1.2, 0.8, 9.46], [4.14, 1.26, 5.46], [7.44, 10.35, 4.75], [4.41, 3.4, 1.97], [8.98, 6.99, 7.63], [7.55, 8.69, 9.82], [0.43, 8.19, 6.21], [8.02, 7.04, 1.66]], "Mg": [[10.44, 3.45, 3.87], [2.55, 9.16, 4.18], [8.9, 1.43, 10.32], [3.41, 8.52, 7.15], [3.57, 2.14, 9.43], [8.03, 2.1, 2.59], [0.95, 5.05, 6.29], [2.95, 5.23, 8.28], [6.49, 0.32, 8.03], [2.3, 1.28, 1.72], [8.1, 7.47, 4.44]], "O": [[9.4, 6.92, 2.89], [1.63, 8.34, 0.14], [8.51, 9.48, 3.65], [8.99, 0.64, 1.59], [4.9, 5.65, 4.39], [8.84, 3.34, 6.41], [7.3, 4.42, 4.51], [10.51, 9.07, 2.03], [4.71, 3.05, 0.25], [5.24, 6.91, 6.67], [9.47, 8.9, 6.81], [5.9, 4.14, 2.43], [2.31, 0.98, 5.54], [8.22, 6.14, 6.1], [0.12, 6.72, 7.04], [1.14, 4.35, 8.38], [5.31, 9.97, 1.78], [2.3, 1.02, 8.05], [1.72, 9.41, 6.42], [10.46, 0.98, 6.42], [2.89, 6.05, 0.25], [0.61, 8.06, 4.49], [1.05, 3.28, 5.53], [7.24, 8.05, 7.96], [6.17, 9.86, 9.87], [7.32, 2.29, 0.63], [5.14, 9.5, 7.25], [3.7, 2.8, 4.75], [8.66, 5.6, 0.72], [8.13, 8.76, 1.14], [8.53, 5.61, 8.62], [0.51, 10.04, 8.47], [1.46, 2.24, 3.23], [5.26, 1.66, 6.72], [6.58, 0.87, 3.58], [2.96, 5.52, 6.33], [1.01, 0.27, 0.51], [6.25, 2.26, 8.84], [3.77, 0.4, 10.36], [1.8, 2.54, 10.22], [7.02, 7.07, 10.49], [0.27, 5.38, 4.36], [3.03, 4.39, 2.23], [4.23, 8.34, 0.11], [6.42, 4.18, 6.93], [9.3, 8.15, 9.22], [9.27, 3.64, 2.34], [1.7, 6.78, 2.59], [7.85, 0.74, 6.2], [9.8, 3.59, 10.31], [10.41, 1.84, 8.94], [4.12, 3.61, 8.19], [6.9, 6.59, 2.98], [6.55, 4.56, 9.98], [9.16, 1.9, 4.28], [4.36, 10.5, 4.32], [0.67, 5.0, 1.19], [8.42, 10.46, 8.96], [6.85, 8.75, 5.4], [3.44, 7.82, 5.2], [4.22, 1.69, 2.39], [2.39, 9.86, 2.37], [2.96, 7.28, 8.6]], "Si": [[9.77, 4.44, 1.1], [6.12, 8.28, 6.81], [7.66, 5.69, 9.92], [4.83, 9.85, 0.21], [5.47, 3.06, 7.55], [2.11, 2.48, 4.68], [6.22, 5.21, 3.56], [9.12, 1.77, 5.87], [4.08, 6.39, 5.57], [5.11, 0.46, 2.96], [7.76, 4.55, 6.06], [0.55, 3.25, 9.37], [6.24, 3.03, 10.34], [2.93, 7.56, 10.18], [2.13, 5.54, 1.61], [1.35, 0.41, 6.85], [9.59, 9.5, 8.34], [9.04, 9.73, 2.12], [1.28, 9.44, 1.27], [0.32, 6.76, 3.53]]}}, "density": {"method": "The volume that VASP's r²SCAN+rVV10 gave after the learned potential's quench.", "known_error": "It was 4% from the measured density (root mean square) in 45 oxide glasses and dense films.", "g_per_cm3": 2.88}, "thermal_conductivity": {"method": "Calculated by the harmonic theory of Allen and Feldman, in r²SCAN+rVV10 without spin, by our plane-wave PAW DFT code. That relaxed the cell's atoms again at its volume, to 0.003 eV/Å, and found its force constants by perturbation theory, at 500 eV and Γ. They were interpolated to 4×4×4 wavevectors, with the long-ranged forces of the Born charges. A mode's diffusivity sums its couplings to the others by the heat flux, and we gave that sum's delta function a Gaussian's standard deviation of 1.4 meV, which is four spacings of the lower half of the modes. The modes have Bose–Einstein statistics, and the structure is frozen at every temperature. Anharmonicity, the long free paths of sound waves, any electrons' heat and a film's interfaces are left out.", "known_error": "It usually reads low, and it failed its check on films. For about 55 bulk oxide glasses at room temperature, it gave a median 0.8 of the measured value, and 0.65 to 1.1 for eight in ten. About a quarter of those were measured as diffusivities, which we multiplied by our own heat capacities. For 19 oxide and nitride films the median was 0.8 too, but that range was 0.5 to 1.6, and it predicted the changes between one laboratory's films no better than assuming none. In–Zn and In–Ga–Zn oxides read 0.45 to 0.75, and no oxide of Hf or Zr could be checked. Other temperatures are nearly unchecked, and the cold values can be much lower still, as Si₃N₄'s was at 100 K.", "at_300_k_w_per_m_k": 1.16, "along_x_y_and_z_at_300_k_w_per_m_k": [1.12, 1.11, 1.24], "by_temperature_w_per_m_k": {"100 K": 0.525, "150 K": 0.772, "200 K": 0.945, "250 K": 1.07, "300 K": 1.16, "400 K": 1.28, "500 K": 1.35, "600 K": 1.39}}, "dielectric_response": {"method": "Perturbation theory in r²SCAN+rVV10 by our DFT code, on a shifted 2×2×2 mesh, with the ions' part from the harmonic modes at Γ. One soft mode can dominate that part in a cell.", "known_error": "These weren't themselves checked against measurements. In 356 oxide cells both constants were a median 2% above those of a method in VASP, whose static constant erred by about 25% against measured oxides. That one was 1.6 to 1.8 times too high for five of nine films with much La or Zr, and only 0.4 to 0.6 of the four highest measured constants, those of Nb₂O₅, SrTa₂O₆, LaLuO₃ and a bismuth borate.", "electronic_dielectric_constant": 2.6, "static_dielectric_constant": 7.22, "mean_born_charges_e": {"Al": 2.77, "Mg": 2.1, "O": -1.72, "Si": 3.16}}, "run_times": ["r²SCAN+rVV10 relaxation, perturbation theory with a field and Allen–Feldman sums in our DFT code (102 atoms): 388 s on 16 vCPUs (AMD EPYC)."]}